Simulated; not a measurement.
{"formula": "Pd2PtSn4", "space_group": "C2/m", "property": "electric field gradients and quadrupole couplings", "method": {"name": "r²SCAN", "program": "our DFT code", "known_error": "These runs use's own PAW data, which differ from the ground state's."}, "notes": ["The gradients are for atoms at rest. Vzz is the tensor's principal value of largest size. A coupling is the size of eQVzz/h, for the isotope's tabulated quadrupole moment Q (Stone, IAEA, INDC(NDS)-0833, 2021). A site's number counts its element's sites in the structure's order.", "Spin–orbit coupling is left out, which can move the gradients at and beside Pt and Sn. In our tests it moved some heavy elements' by next to nothing, and Bi's in Bi₂Se₃ by over half.", "We haven't compared a gradient at Pt with measurement, so the known error doesn't cover it."], "caution": "Some of these results are doubtful; see the notes after them.", "values": {"sites": {"Pd": {"Vzz_1e21_V_per_m2": -4.4, "asymmetry": 0.77, "isotope": "105Pd", "quadrupole_coupling_size_MHz": 70.2, "highest_NQR_line_MHz": 19.3}, "Pt": {"Vzz_1e21_V_per_m2": 14.7, "asymmetry": 0.43, "Vzz_axis": "along b"}, "Sn1": {"Vzz_1e21_V_per_m2": 16.0, "asymmetry": 0.37}, "Sn2": {"Vzz_1e21_V_per_m2": 13.3, "asymmetry": 0.7}}}, "structure": {"cell": {"a": 13.185, "b": 3.81, "c": 6.673, "beta": 117.29}, "sites": [["Pd", "4i", 0.2531, 0, 0.2954], ["Pt", "2a", 0, 0, 0], ["Sn", "4i", 0.0979, 0, 0.4569], ["Sn", "4i", 0.3639, 0, 0.038]], "relaxed_in": "r²SCAN", "starting_structure": "a calculated one from the Alexandria database"}, "ground_state": {"method": "r²SCAN", "program": "our DFT code", "energy_above_hull_meV_per_atom": 52, "magnetic_order": "none"}, "notes_on_the_results": {"notes": ["By Löwdin's projections in our DFT code, Pt's d orbitals hold 9.07 electrons, and dxy + dx²−y² − (dxz + dyz)/2 − dz² is −0.04, with z along the axis of Vzz. These counts move charge from anions to cations, so they compare only between sites with like neighbours, and to about 0.03 electron. A positive imbalance makes Vzz more positive, but uneven p orbitals, which aren't counted, often outweigh it.", "The gradient at Pd and Pt is what is left of large parts that cancel. In our repeats of gradients over 0.3 × 10²¹ V/m² that passed our other checks, our DFT code's and VASP's sizes differed by over a quarter at 3 of 36 sites of Pd.", "At Pd, Sn1 and Sn2, a coarser mesh of k-points may change the gradient by up to a quarter, or by 0.04 × 10²¹ V/m² where it is small.", "The remaining notes are on the crystal's structure and ground state.", "Another structure of this formula, one from Alexandria in space group R-3m, lies 28 meV per atom below the crystal."]}, "run_times": {"this_property": ["Our DFT code, r²SCAN single point with electric field gradients (7 atoms, 2,916 k-points): 1.8 min on 16 vCPUs (Intel Xeon).", "Our DFT code, r²SCAN single point with electric field gradients on a coarser k-mesh as a check (7 atoms, 1,296 k-points): 2.2 min on 4 vCPUs (Intel Xeon).", "Our DFT code, r²SCAN single point (7 atoms, 648 k-points): 11 s on 16 vCPUs (AMD EPYC).", "Together these used 41 vCPU-minutes."]}}